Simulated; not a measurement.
{"formula": "Ba2SeS", "space_group": "R-3m", "property": "point defect", "of": {"defect": "Se on S's site"}, "method": {"name": "HSE06 supercell at one k-point, with the atoms held where r²SCAN+rVV10 left them after a search in PBEsol, and corrected for its size", "program": "VASP 6.6.1, with our DFT code for the band gap and the permittivities, and pydefect 0.10.1 for the correction", "known_error": "This sort of defect wasn't checked systematically, but donors' levels deeper than 0.1 eV were 0.3 eV from measured ones on average, and anion vacancies' 0.5 eV; it binds localised holes less deeply than our study in r²SCAN, by up to 2 eV in the widest gaps."}, "notes": ["Charges from +2 to −2 were calculated, in a supercell of 48 atoms whose images lie 12.2 Å apart. There, at one mean-value k-point, away from Γ, VASP relaxed 16 defect structures with PBEsol, and then, with r²SCAN+rVV10, the best at each charge that the defect held. A relaxation stops, often at its first step in the second functional, once it is predicted to gain under 4 meV more in the first or 8 meV in the second, and that gain is counted. One that runs out of steps may have up to 50 meV left. The size correction (after Kumagai and Oba) uses a static permittivity of 12.3 to 12.4 by axis.", "An electron that might trap itself beside it wasn't sought. Only the nearest neighbours are listed, so longer bonds may be left out.", "The remaining notes are on the crystal's structure and ground state.", "The gap in r²SCAN+rVV10 is typically 20 to 30% too narrow, by our tests."], "caution": "Some of these results are doubtful; see the notes after them.", "structure": {"cell": {"a": 4.595, "c": 22.526}, "sites": [["Ba", "6c", 0, 0, 0.2473], ["Se", "3a", 0, 0, 0], ["S", "3b", 0, 0, 0.5]], "relaxed_in": "r²SCAN+rVV10", "starting_structure": "a calculated one from the Alexandria database"}, "values": {"host_band_gap_eV": 2.9, "stable_charges": [0], "transition_levels": []}, "ground_state": {"method": "r²SCAN+rVV10", "program": "our DFT code", "energy_above_hull_meV_per_atom": 4, "magnetic_order": "none"}, "notes_on_the_results": {"notes": ["VASP then ran HSE06 on two of the defect's structures and on the perfect cell, with the atoms held. Those are the states that were stable in r²SCAN or might become so, and the hybrid hasn't tested any other charge. The valence-band top is the perfect cell's highest level, moved by r²SCAN's step from its k-point to the true top, and the gap of 2.9 eV is HSE06's by our DFT code.", "The defect is neutral at every Fermi level, with no level found in the gap. No positive state was found to be stable in the gap (though the crossing (+1/0) lies only 0.29 eV inside the valence band). No negative state was found to be stable in the gap.", "Counting from the valence-band top, the study from r²SCAN+rVV10's energies, in the same gap, has (+1/0) at 0.04 eV. That study's energy at a charge of +1 isn't plain r²SCAN's, whose self-interaction tends to spread a carrier. The trapped hole's energy is taken from its orbital, as calculated in the same structure without that carrier.", "At a charge of 0, it has 6 Ba at 3.27 Å, where S had 6 Ba at 3.21 Å.", "HSE06 often makes so wide a gap too narrow, by a few tenths of an eV or, in the widest, by over 2 eV, so levels may lie further from one edge or both than is given, and one just inside the true gap may be missed."]}, "run_times": {"this_property": ["Our DFT code, r²SCAN single point, 2 runs (4 atoms): 4 s (64 k-points) and 5 s (256 k-points) on 4 vCPUs (AMD EPYC).", "Our DFT code, r²SCAN single point with band energies, 2 runs (4 atoms, 64 k-points): 5 s (bands at 9 k-points) and 6 s (bands at 48 k-points) on 4 vCPUs (AMD EPYC).", "Our DFT code, HSE06 single point (4 atoms, 64 k-points): 10 s on 16 vCPUs (Intel Xeon).", "Our DFT code, r²SCAN single point with band energies (4 atoms, 196 k-points, bands at 4 k-points): 10 s on 4 vCPUs (Intel Xeon).", "Our DFT code, r²SCAN DFPT Γ-point phonons, permittivity and Born charges with their ground state (4 atoms, 108 k-points, further k-points of its own for the field's response): 57 s on 4 vCPUs (Intel Xeon).", "pydefect, finite-size charge corrections, 18 runs: 2 to 3 s each on 4 vCPUs (AMD EPYC), summing to 37 s.", "Its runs, timed or not, include those on the perfect crystal, and the semilocal search for the defect's structures."]}}